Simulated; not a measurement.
{"material": "amorphous Hf₄₇La₃₂Zr₂₁ oxide", "family": "amorphous high-κ oxides", "design": {"base": "Hf", "second": "La", "second_percent": 32, "third": "Zr", "third_percent": 21, "fourth": null, "fourth_percent": 0, "nitrogen": 0}, "nominal_atomic_percent": {"Hf": 16.55, "La": 11.27, "O": 64.79, "Zr": 7.39}, "method": "The learned potential PET-MAD-S 1.6 cooled 6 melts of about 100 atoms (starting temperature 4300 to 4500 K) at 95 to 99 K/ps, with its pressure corrected to DFT's, to 45% of their starting temperature, and then to 300 K in a few ps. r²SCAN+rVV10 then relaxed each glass's atoms and volume at 0 K. Springs kept the hot anions from pairing. So fast a quench leaves more disorder than a real glass has, and the composition may really crystallise or unmix. VASP then calculated the cells in r²SCAN+rVV10 at one k-point, without spin. A cell counts as relaxed if no force is over 0.15 eV/Å. A learned potential proposes how the ions follow a strain or a field, and directions in which it slides are pinned. That can leave one cell's modulus a fifth too high. The moduli are Voigt's averages, an upper bound. Neighbours are counted within 1.32 times the cation's usual distance to its three nearest anions, and their means are over the cations. The mean bond length averages each kind of bond's median. The formation energy is from the elements' crystals and molecules, whose runs had their own cutoff and k-meshes, with no correction. The electrons' responses are plain r²SCAN's. The spectrum is of independent electrons on a finer mesh, with the empty bands raised by HSE06's shift. Tauc's line is fitted where α is 30,000 to 200,000 per cm, and no gap is given where it ends well below the cells' lowest transitions. The index is at 633 nm, from ε∞ in a finite field, with that spectrum's dispersion.", "check_against_measurements": {"summary": "Against measurements on dense films and bulk glasses of oxides and oxynitrides, this method's mean error, and its root-mean-square error in a change, were: density 1% low and 5% (45 cases); Young's modulus 18% low and 21% (29 cases); index 1% high and 3% (34 cases); dielectric constant κ 3% low and 37% (76 cases); Tauc gap 13% low and 23% (31 cases, and 1 with no value). Over amorphous materials of all sorts, they were 1% high and 2% for 50 bond lengths, and 1% high and 13% for 53 coordination numbers. No formation energy or thermal conductivity was compared.", "properties": {"density": {"bar": "met", "least_change_taken_as_resolved": "12%"}, "Young's modulus": {"bar": "missed, with an error in a change of 21% (23% among films), against a bar of 11% and 64% for predicting no change", "least_change_taken_as_resolved": "26%"}, "refractive index": {"bar": "missed, with an error in a change of 4.1% among films, against a bar of 3.5% and 19% for predicting no change", "least_change_taken_as_resolved": "7%"}, "dielectric constant κ": {"bar": "missed, with an error in a change of 37% (45% among films), against a bar of 15% and 90% for predicting no change", "least_change_taken_as_resolved": "57%"}, "Tauc gap": {"bar": "missed, with an error in a change of 23%, against a bar of 9% and 39% for predicting no change", "least_change_taken_as_resolved": "26%"}, "mean bond length": {"bar": "missed, with an error in a change of 2.7% among films, against a bar of 2% and 22% for predicting no change", "least_change_taken_as_resolved": "4%"}, "mean coordination number": {"bar": "missed, with an error in a change of 13% (15% among films), against a bar of 10% and 69% for predicting no change", "least_change_taken_as_resolved": "17%"}}}, "known_limit": "In the comparison with measurements, five of nine films with much La or Zr had a calculated κ of 1.6 to 1.8 times the measured one, though two of LaLuO₃ had a third too little. So a rise in κ that comes from adding either may not be real.", "density_g_per_cm3": {"mean": 7.499, "standard_error": 0.034, "cells": 6}, "youngs_modulus_gpa": {"mean": 119.159, "standard_error": 4.622, "cells": 6}, "refractive_index": {"mean": 2.087, "standard_error": 0.008, "cells": 4}, "static_dielectric_constant": {"mean": 21.577, "standard_error": 0.731, "cells": 4}, "tauc_gap_ev": {"mean": 5.359, "standard_error": 0.036, "cells": 4}, "mean_coordination": {"mean": 6.583, "standard_error": 0.041, "cells": 6}, "mean_bond_length_angstrom": {"mean": 2.25, "standard_error": 0.005, "cells": 6}, "formation_energy_ev_per_atom": {"mean": -3.745, "standard_error": 0.004, "cells": 6}, "reuss_lower_bound_on_youngs_modulus_gpa": 110.442, "neighbours": {"Hf": {"O": {"number": 6.162, "median_distance_angstrom": 2.093}}, "La": {"O": {"number": 7.5, "median_distance_angstrom": 2.509}}, "O": {"Hf": {"number": 1.572, "median_distance_angstrom": 2.093}, "La": {"number": 1.314, "median_distance_angstrom": 2.509}, "Zr": {"number": 0.693, "median_distance_angstrom": 2.115}}, "Zr": {"O": {"number": 6.114, "median_distance_angstrom": 2.115}}}, "spectrum": {"note": "Near and below the gap it includes the defect states that so fast a quench leaves.", "photon_energy_ev": [4.4, 4.9, 5.4, 5.9, 6.4, 6.9, 7.4, 7.9, 8.4], "epsilon_2": [0.0, 0.003, 0.06, 0.456, 1.594, 3.327, 4.63, 5.073, 5.215]}, "notes_on_the_results": {"remarks": ["HSE06's highest filled and lowest empty levels at Γ, which may be a defect's, lie 5.22, 5.11, 4.99, 4.87 eV apart in the cells. It puts the six levels on each side of the gap 1.13 eV further apart, on average, than r²SCAN does.", "Tauc's line is fitted to the cells' mean r²SCAN spectrum of independent electrons, raised by that much, where α is 30,000 to 200,000 cm⁻¹. α first reaches 10,000 cm⁻¹ at 5.50 eV and 100,000 cm⁻¹ at 6.15 eV.", "The cells' own indices are 2.102, 2.098, 2.071, 2.075, and those cells' mean density is 7.496 g/cm³."]}, "run_times": ["melt and quench on the learned potential PET-MAD-S 1.6 (with VASP's single points, to correct its pressure), 6 runs (97 to 102 atoms): 8,761 to 9,878 s each on 4 vCPUs (AMD EPYC).", "r²SCAN+rVV10 relaxation in VASP, 6 runs (97 to 102 atoms): 605 to 1,411 s each on 16 vCPUs (AMD EPYC, Intel Xeon).", "r²SCAN response to a field in VASP, 4 runs (97 to 102 atoms): 1,851 to 4,031 s each on 16 vCPUs (AMD EPYC, Intel Xeon).", "r²SCAN+rVV10 force constants in VASP, 4 runs (97 to 102 atoms): 810 to 1,510 s each on 16 vCPUs (AMD EPYC, Intel Xeon).", "r²SCAN+rVV10 elastic constants in VASP, 6 runs (97 to 102 atoms): 799 to 3,942 s each on 16 vCPUs (AMD EPYC, Intel Xeon).", "HSE06 levels in VASP, 4 runs (97 to 102 atoms): 253 to 614 s each on 16 vCPUs (AMD EPYC, Intel Xeon).", "r²SCAN optical spectrum in VASP, 4 runs (97 to 102 atoms): 881 to 1,941 s each on 16 vCPUs (AMD EPYC, Intel Xeon)."]}